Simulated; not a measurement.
{"formula": "Hf2Al3Si2", "space_group": "C2/m", "property": "relaxed structure and formation energy", "method": {"name": "r²SCAN", "program": "dft", "known_error": "On alloys and other crystals with few anions or none in our tests, it missed measured formation enthalpies by 0.05 eV per atom and volumes by 1.5% on average. Its competing phases and elements may have used any of our builds. Put on one zero, their energies agreed within 0.13 meV per atom in nine of ten, but about one magnetic run in fifty ended in another state."}, "notes": ["A learned potential took the relaxation's first steps, and DFT finished it. No distortion of lower symmetry was looked for, except any that an order of spins or orbitals brings, so the crystal may be unstable against one.", "The values with spin–orbit coupling rest on a further run, with no atom moved. All the others leave it out.", "The hull is built from a list of measured and predicted phases of these elements, in the same method. Most of those were relaxed by a learned potential and then loosely by DFT, which in a few left the potential's cell as it was.", "In our tests the cohesive energies of 22 transition metals missed by 0.4 eV per atom on average, and a compound carries its elements' errors in proportion.", "The states at the Fermi level are averaged over about 0.1 eV.", "A label such as Al1 counts that element's sites, in the structure's order.", "The formation energy is relative to hcp Hf, fcc Al and diamond Si.", "Our list of phases has no other structure of this formula, so none was compared."], "structure": {"cell": {"a": 9.529, "b": 3.832, "c": 6.305, "beta": 97.31}, "sites": [["Hf", "4i", 0.3788, 0, 0.6743], ["Al", "2a", 0, 0, 0], ["Al", "4i", 0.3048, 0, 0.1322], ["Si", "4i", 0.096, 0, 0.6358]], "relaxed_in": "r²SCAN", "before_relaxation": {"source": "a calculated one from the Alexandria database", "space_group": "C2/m", "cell": {"a": 9.568, "b": 3.841, "c": 6.372, "beta": 96.91}, "sites": [["Hf", "4i", 0.3809, 0, 0.6771], ["Al", "2a", 0, 0, 0], ["Al", "4i", 0.304, 0, 0.1328], ["Si", "4i", 0.097, 0, 0.634]]}}, "values": {"formation_energy_eV_per_atom": -0.419, "energy_above_hull_meV_per_atom": 76, "cohesive_energy_eV_per_atom": 5.11, "band_gap_eV": 0.0, "states_at_fermi_level_per_eV_per_atom": 0.4, "unenhanced_sommerfeld_coefficient_mJ_per_K2_per_mol_of_atoms": 0.95, "density_g_per_cm3": 7.18, "volume_Å3_per_atom": 16.31, "magnetic_order": "none", "formation_energy_with_spin_orbit_eV_per_atom": -0.418, "band_gap_with_spin_orbit_eV": 0.0, "states_at_fermi_level_with_spin_orbit_per_eV_per_atom": 0.4, "dimensions_of_bonding": 3, "is_polar": false, "nearest_neighbours_Å": {"Si–Si": 2.34, "Al–Si": 2.52, "Hf–Si": 2.68}, "neighbours": {"Hf": "5 Si (1 at 2.68, 2 at 2.77 and 2 at 2.85 Å), 7 Al at 2.94 to 3.40 Å and 3 Hf (1 at 3.39 and 2 at 3.63 Å)", "Al1": "2 Si at 2.58 Å (180° apart), 6 Al (4 at 2.87 and 2 at 2.92 Å) and 4 Hf at 2.94 Å [cuboctahedron]", "Al2": "2 Si at 2.52 Å, 5 Al (2 at 2.66, 2 at 2.87 and 1 at 2.92 Å) and 4 Hf (2 at 2.96, 1 at 3.06 and 1 at 3.11 Å)", "Si": "1 Si at 2.34 Å, 3 Al (2 at 2.52 and 1 at 2.58 Å) and 5 Hf (1 at 2.68, 2 at 2.77 and 2 at 2.85 Å)"}, "lowest_mixture_of_other_formulas": [{"formula": "HfAl3", "space_group": "I4/mmm", "share_of_atoms": 0.571, "formation_energy_eV_per_atom": -0.439, "structure_is_from": "the Materials Project"}, {"formula": "HfSi", "space_group": "Pnma", "share_of_atoms": 0.286, "formation_energy_eV_per_atom": -0.857, "structure_is_from": "the Materials Project"}, {"formula": "Si", "share_of_atoms": 0.143}], "energy_above_that_mixture_meV_per_atom": 76}, "notes_on_the_results": {"notes": ["No lower state came from starting with parallel or opposed spins."]}, "run_times": {"relaxation_and_ground_state": ["The learned potential PET-MAD, first guess at the structure, which DFT may not use (7 atoms): 14 s on 4 vCPUs (Intel Xeon).", "r²SCAN single point, 7 runs (7 atoms): from 12 s (72 k-points, spin-polarised) to 21 s (288 k-points, spin-polarised, light settings) on 4 vCPUs, summing to 1.8 min.", "r²SCAN single point, 5 runs: from 6 s (14 atoms, 160 k-points, spin-polarised, light settings) to 15 s (14 atoms, 150 k-points, spin-polarised, light settings) on 16 vCPUs (AMD EPYC), summing to 46 s.", "r²SCAN relaxation, 2 runs (7 atoms): 8 s (360 k-points, 5 steps) and 12 s (784 k-points, 3 steps) on 16 vCPUs.", "r²SCAN single point with band energies (7 atoms, 400 k-points, bands at 546 k-points): 10 s on 16 vCPUs (AMD EPYC).", "r²SCAN single point with density of states (7 atoms, 162 k-points, 1,296-point k-mesh for the density of states): 10 s on 16 vCPUs (AMD EPYC).", "r²SCAN+SOC single point with density of states (7 atoms, 162 k-points, 1,296-point k-mesh for the density of states): 24 s on 16 vCPUs (Intel Xeon).", "Together these used 37 vCPU-minutes."]}}